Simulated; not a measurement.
{"formula": "Fe3Ir4", "space_group": "I4/mmm", "property": "orbital make-up of the electronic states", "method": {"name": "r²SCAN, with Löwdin's projections of the states", "program": "our DFT code", "known_error": "In our tests on 61 crystals, our DFT code and VASP agreed within 0.05 eV on a centre and 1 point on a share nine times in ten, but another choice of orbitals often changes a share by 10 to 60% of itself, and typically moves a centre by 0.1 eV, or by 0.3 for an early metal's d and 0.7 for a metal's p."}, "notes": ["Our DFT code projects the states on free atoms' orbitals, made orthogonal by Löwdin's method, and our own script averages over energy, so counts and shares are approximate.", "A shell's centre is the mean energy of the middle 80% of its filled states, over all its element's atoms, and its marks are the means around their 10% and 90% points. Its count includes its share of the bonds, so a formally empty shell has one too.", "Energies are from the Fermi level, and states are counted down to −12 eV. A shell may have gaps between its marks, so its centre is a mean and needn't be a level. Weight in a distant band can pull a mark far out, and the centre too.", "Densities of states are of both spins, and are converged to about 5%, except beside narrow peaks and in dips. Those at the Fermi level are averaged over about 0.1 eV, so beside a steep edge they take in its tail.", "The rest of the states lies in shells that aren't named, such as most elements' outer s, or in no orbital, as between the atoms. Most metals' empty p shells aren't projected on, so their neighbours' counts and shares take in part of that weight.", "These states are calculated without spin–orbit coupling, which would split Ir 5d.", "The remaining notes are on the crystal's structure and ground state.", "r²SCAN puts the magnetic metals Cr, Fe and Co too low in energy beside many of their compounds, so one that has been made can seem unstable, most of all where that element is among its competing phases.", "r²SCAN can give a metal moments that are too large, or that the real one lacks, and can choose the wrong order."], "caution": "The crystal's structure or ground state is in some doubt; see the notes after the results.", "structure": {"cell": {"a": 2.771, "c": 24.396}, "sites": [["Fe", "2a", 0, 0, 0], ["Fe", "4e", 0, 0, 0.2813], ["Ir", "4e", 0, 0, 0.1507], ["Ir", "4e", 0, 0, 0.4283]], "relaxed_in": "r²SCAN", "starting_structure": "a calculated one from the Alexandria database"}, "values": {"filled_shells": {"Fe 3d": {"electrons_per_atom": 6.6, "centre_eV": -3.25, "lower_mark_eV": -5.5, "upper_mark_eV": -1.0}, "Ir 5d": {"electrons_per_atom": 8.0, "centre_eV": -3.51, "lower_mark_eV": -6.3, "upper_mark_eV": -0.8}}, "states_at_the_fermi_level_per_eV_per_atom": 0.84, "mean_states_per_eV_per_atom_in_ranges_from_the_fermi_level": {"−1.5 to 0 eV": 0.94, "−0.3 to 0 eV": 0.95, "0 to 0.3 eV": 0.81, "0 to 1.5 eV": 0.84}, "shares_at_the_fermi_level_percent": {"Ir 5d": 65, "Fe 3d": 26, "the rest": 9}, "states_at_the_fermi_level_per_eV_per_atom_of_its_element": {"Fe 3d": 0.52, "Ir 5d": 0.96}}, "ground_state": {"method": "r²SCAN", "program": "our DFT code", "energy_above_hull_meV_per_atom": 140, "magnetic_order": "ferrimagnetic", "kind_of_order_is_decided_in_this_method": false}, "notes_on_the_results": {"notes": ["Within 1.5 eV of the Fermi level the density of states, per eV and atom and averaged over about 0.1 eV, is highest (1.11) at the lower end of that range. Within 1.5 eV of the Fermi level it is lowest (0.79) at +0.95 eV.", "The remaining notes are on the crystal's structure and ground state.", "The magnetic order is undecided, since the lowest states are too close to rank with confidence."]}, "run_times": {"this_property": ["Our DFT code, r²SCAN single point with density of states (7 atoms, 13×13×13 k-mesh, 24×24×24 k-mesh for the density of states, spin-polarised): 79 s on 16 vCPUs (AMD EPYC)."]}}